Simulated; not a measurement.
{"formula": "Ba2NdSbO6", "space_group": "R-3", "property": "effective masses", "method": {"name": "r²SCAN without spin–orbit coupling or phonons, as the bare bands' conductivity masses, averaged over each edge's carriers at 300 K", "program": "Our DFT code and BoltzTraP2 26.3.1"}, "notes": ["A carrier's mass is the harmonic mean over directions.", "The distance to the next band is the least at one k-point, among the states within 0.1 eV of the edge.", "Real 4f levels, which are left out, can lie within the gap, and then take the place of a band edge.", "Coordinates of k are in the reciprocal axes of the conventional cell.", "The remaining notes are on the crystal's structure and ground state.", "Nd is calculated as trivalent, with its 4f electrons held in the core, so their moment and levels are left out. Its PAW file is pslibrary's, regenerated with an added f projector that was set by agreement with VASP.", "The gap in r²SCAN is usually too narrow, but the 4f levels that are left out, above all Pr's and Tb's, can really lie inside a wide gap, and make the real one narrower still.", "The ground state's values with spin–orbit coupling are our DFT code's without it, plus the changes that VASP finds in r²SCAN, since our DFT code can't add it with our PAW files that hold 4f electrons in the core."], "caution": "Some of these results are doubtful; see the notes after them.", "structure": {"cell": {"a": 6.087, "c": 14.798}, "sites": [["Ba", "6c", 0, 0, 0.251], ["Nd", "3a", 0, 0, 0], ["Sb", "3b", 0, 0, 0.5], ["O", "18f", 0.0273, 0.4727, 0.2443]], "relaxed_in": "r²SCAN", "starting_structure": "a calculated one from the Materials Project"}, "values": {"electron_mass_mₑ": 0.49, "electron_masses_by_direction_mₑ": {"in the ab plane": 0.49, "along c": 0.5}, "electron_density_of_states_mass_mₑ": 0.89, "effective_density_of_conduction_states_at_300_K_per_cm3": 2.1e+19, "conduction_bottom_at": "Γ", "distance_to_the_next_conduction_band_eV": 0.57, "hole_mass_mₑ": 3.5, "hole_masses_by_direction_mₑ": {"in the ab plane": 3.5, "along c": 3.5}, "hole_density_of_states_mass_mₑ": 11, "effective_density_of_valence_states_at_300_K_per_cm3": 8.7e+20, "valence_top_at": "zone-boundary point k = (0, 0.5, 1)", "distance_to_the_next_valence_band_eV": 0.0}, "ground_state": {"method": "r²SCAN", "program": "our DFT code", "energy_above_hull_meV_per_atom": 0, "magnetic_order_without_4f_moments": "none"}, "notes_on_the_results": {"on_the_method": {"known_error": "We have no test on bands as narrow as its holes', whose masses depend strongly on the functional, and whose real carriers often hop as small polarons."}}, "run_times": {"this_property": ["Our DFT code, r²SCAN single point with band energies, 2 runs (10 atoms, 4×4×4 k-mesh): 10 s (bands at 75 k-points) and 12 s (bands at 60 k-points) on 4 vCPUs (AMD EPYC).", "Our DFT code, r²SCAN single point with band energies, 4 runs (10 atoms, 4×4×4 k-mesh): from 7 s (bands at 264 k-points) to 11 s (bands at 320 k-points) on 16 vCPUs (AMD EPYC), summing to 35 s.", "BoltzTraP2, band interpolation and Boltzmann transport (10 atoms, 5 bands, 651 irreducible k-points): 29 s on 4 vCPUs (Intel Xeon).", "Together these used 13 vCPU-minutes."]}}